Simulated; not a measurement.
{"formula": "NaCa3MgFeSi4O14", "space_group": "P1", "property": "magnetic ground state among collinear orders", "method": {"name": "r²SCAN+U (U = 2.5 eV on Fe)", "program": "dft", "known_error": "On oxides and halides with a U in our tests, it told rightly whether a magnet has a net moment or is an antiferromagnet in 158 of 184, missed measured ordered moments by 0.3 μB on average, and gave an order to 10 of 11 that really have none. Its competing phases and elements may have used any of our builds. Put on one zero, their energies agreed within 0.13 meV per atom in nine of ten, but about one magnetic run in fifty ended in another state."}, "notes": ["The moments are spins alone, and a site's is that within a sphere whose radius is about 0.4 of its atom's shortest bond.", "A label such as O4 counts that element's sites, in the structure's order.", "In our tests on oxides, the gap in r²SCAN with a U missed measured ones by 0.5 eV on average, and was about as often too wide as too narrow."], "caution": "Some of these results are doubtful; see the notes after them.", "values": {"magnetic_order": "ferromagnetic", "kind_of_order_is_decided_in_this_method": false, "net_moment_μB_per_formula_unit": 5.0, "magnetisation_T": 0.19, "site_moments_μB": {"Fe": 3.82, "O4": 0.12, "O6": 0.14, "O9": 0.12, "O11": 0.12}, "list_of_orders": [{"order": "spins opposed in all of the Fe–Fe pairs at 5.04 Å, all at 7.77 Å and all at 7.86 Å", "energy_meV_per_magnetic_atom": -0.3}, {"order": "spins opposed in none of the Fe–Fe pairs at 5.04 Å, all at 7.77 Å and all at 7.86 Å", "energy_meV_per_magnetic_atom": -0.3}, {"order": "spins opposed in all of the Fe–Fe pairs at 5.04 Å, all at 7.77 Å and none at 7.86 Å", "energy_meV_per_magnetic_atom": -0.2}, {"order": "spins opposed in none of the Fe–Fe pairs at 5.04 Å, all at 7.77 Å and none at 7.86 Å", "energy_meV_per_magnetic_atom": -0.2}, {"order": "parallel spins", "energy_meV_per_magnetic_atom": 0}]}, "structure": {"cell": {"a": 5.038, "b": 7.773, "c": 7.861, "alpha": 89.63, "beta": 87.92, "gamma": 89.58}, "sites": [["Na", "1a", 0.0029, -0.0083, -0.0006], ["Ca", "1a", 0.0026, 0.3395, 0.3197], ["Ca", "1a", 0.9762, 0.8305, 0.4919], ["Ca", "1a", 1.0115, 0.5249, 0.8525], ["Mg", "1a", 0.4945, 0.6722, 0.1684], ["Fe", "1a", 0.5057, 0.1903, 0.6686], ["Si", "1a", 0.4236, 0.5406, 0.5206], ["Si", "1a", 0.4494, 0.8153, 0.803], ["Si", "1a", 0.5515, 0.0387, 0.3097], ["Si", "1a", 0.5678, 0.3221, 0.0306], ["O", "1a", 0.2362, 0.0476, 0.333], ["O", "1a", 0.2529, 0.3415, 0.0369], ["O", "1a", 0.264, 0.5894, 0.3518], ["O", "1a", 0.2747, 0.3674, 0.5987], ["O", "1a", 0.3012, 0.7459, 0.9749], ["O", "1a", 0.3219, 1.004, 0.7611], ["O", "1a", 0.3155, 0.6917, 0.6551], ["O", "1a", 0.6718, 0.1646, 0.1547], ["O", "1a", 0.7054, 0.2843, 0.8419], ["O", "1a", 0.6868, 0.8542, 0.2715], ["O", "1a", 0.707, 0.1114, 0.4774], ["O", "1a", 0.73, 0.4874, 0.0969], ["O", "1a", 0.7383, 0.5281, 0.5051], ["O", "1a", 0.7663, 0.801, 0.787]], "relaxed_in": "r²SCAN+U (U = 2.5 eV on Fe)", "starting_structure": "a calculated one from the Materials Project"}, "ground_state": {"method": "r²SCAN+U", "program": "dft", "energy_above_hull_meV_per_atom": 31}, "notes_on_the_results": {"notes": ["By their coarse meshes of k-points, the list's energies can be several meV off.", "The lowest orders that were compared lie within 1 meV per magnetic atom of each other, so in this method the crystal would order only below about 10 K, if at all, unless other pairs of spins couple more strongly.", "The magnetic order is undecided, since the lowest states are too close to rank with confidence. One of them has opposed spins and no net moment, and the values are for another.", "No state is clearly lower than this one, of those found from nine collinear starts. The list's distances and energies, per Fe, are from rougher runs with fewer k-points, on the structure relaxed from parallel spins. With the full k-points, and relaxed only where that promised a gain, the best other state lies 0.3 meV per Fe lower. That is so slight that parallel spins are shown by convention. The gap depends on the order: in r²SCAN+U and on the same k-points, another state, with opposed spins and no net moment, has a gap that is 0.07 eV wider. The list leaves out further states, from −0.1 up."]}}